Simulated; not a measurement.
{"formula": "CsYMgI6", "space_group": "P312", "property": "spin–orbit splittings at the band edges", "method": {"name": "r²SCAN with spin–orbit coupling", "program": "dft", "known_error": "In our tests on 11 semiconductors with no atom heavier than tellurium, r²SCAN's split-off energies were typically 5% under the measured ones (in Carrier and Wei, arXiv:cond-mat/0403409), while its gaps are usually too narrow, and its spin splittings have had only one test against measurement (Sakano et al., arXiv:1205.3005)."}, "notes": ["The bands, and so the gap, were made self-consistent with spin–orbit coupling, with no atom moved.", "The remaining notes are on the crystal's structure and ground state.", "The gap of a halide in r²SCAN+rVV10 is typically 25 to 35% too narrow, by our tests.", "With spin–orbit coupling a gap in r²SCAN+rVV10 is usually too narrow, so it needn't be nearer the real one than the gap without."], "structure": {"cell": {"a": 7.609, "c": 8.582}, "sites": [["Cs", "1a", 0, 0, 0], ["Y", "1d", "1/3", "2/3", 0.5], ["Mg", "1f", "2/3", "1/3", 0.5], ["I", "6l", 0.3681, 0.0097, 0.2999]], "relaxed_in": "r²SCAN+rVV10", "starting_structure": "a calculated one from the Alexandria database"}, "values": {"r²SCAN_gap_without_the_coupling_eV": 3.65, "r²SCAN_gap_with_the_coupling_eV": 3.32, "valence_top_at": "Γ", "conduction_bottom_at": "Γ", "valence_spin_splitting_meV": 0, "valence_spin_splitting_coefficient_α_eV_Å": "under 0.05", "conduction_spin_splitting_meV": 0, "conduction_spin_splitting_coefficient_α_eV_Å": "under 0.05"}, "ground_state": {"method": "r²SCAN+rVV10", "program": "dft", "energy_above_hull_meV_per_atom": 48, "magnetic_order": "none"}, "notes_on_the_results": {"notes": ["Without the coupling, neither edge is a threefold level that lies clear of the other bands, so no split-off energy is given.", "Spins at the valence edge: the band's two branches lie within 1 meV of each other. Near Γ they have no splitting that is linear in k, or one with a coefficient under 0.05 eV Å. The fit gives about 0.044, which is too small to be resolved here.", "Spins at the conduction edge: the band's two branches lie within 1 meV of each other. Near Γ they have no splitting that is linear in k, or one with a coefficient under 0.05 eV Å. The fit gives about 0.027, which is too small to be resolved here."]}, "run_times": {"this_property": ["r²SCAN single point, 2 runs (9 atoms): 13 s (3×3×3 k-mesh) and 24 s (5×5×5 k-mesh) on 4 vCPUs (Intel Xeon).", "r²SCAN single point with band energies, 2 runs (9 atoms, 3×3×3 k-mesh): 20 s (bands at 13 k-points) and 33 s (bands at 39 k-points) on 4 vCPUs (Intel Xeon).", "r²SCAN+SOC single point with band energies (9 atoms, 3×3×3 k-mesh, with a search for the band edges over many further k-points): 78 s on 16 vCPUs (Intel Xeon).", "Together these used 27 vCPU-minutes."]}}